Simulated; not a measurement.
{"fragment": "CH2", "formula": "CH2", "face": "D0₂₃-ZrAl₃(110)", "about": "Part of a network of reactions for the thermal atomic layer deposition of ZrAl3 on itself. The slab was cut from the crystal at rev-vdW-DF2's lattice (a = 4.007, c = 17.296 Å), and is 8.6 Å thick, with its lowest 57% of atoms held and Al outermost. In rev-vdW-DF2 it had the lowest surface energy of 26 endings of 5 low-index faces that aren't polar, each in its smallest cell, at chemical potentials midway between those of the film's equilibria with its two neighbouring solids. In rev-vdW-DF2's tests of this slab with Cl, CO and an adatom, a finer k-mesh than the energies' moved an energy of adsorption by up to 0.03 eV (1.9%), a wider cell (where the site was the same) by 0.01 eV (0.7%), and more held layers by 0.05 eV (3.6%), where the percentages are of those energies' mean size. The film is taken to be this form of the crystal, though it may grow in another, or be amorphous.", "method": "Plane-wave PAW DFT. rev-vdW-DF2 made the structures and vibrations, from starts that learned potentials proposed, and r²SCAN+rVV10, optB88-vdW and RPBE are single points on those structures. optB88-vdW is close kin to rev-vdW-DF2, so their agreement shows little, and RPBE has no dispersion, so it binds large fragments too weakly. A star marks what is adsorbed. Each fragment is alone in its cell on a clean face, where a film that grows is crowded and rough. Energies are electronic, with no zero-point energy unless they say so. The slab is Al66Zr18, with its lowest 48 atoms held, in a cell of 1.47 nm² by 25 Å, with a dipole correction. Its k-mesh is 2×2 shifted for structures and 3×3 shifted for energies, which are extrapolated from a Gaussian smearing of 0.2 eV. Each energy had a search for lower electronic states. rev-vdW-DF2's also tested for a magnet, and the other methods have spin only where it found one. Free molecules and solids were relaxed in rev-vdW-DF2 too, in cells and meshes of their own, and each method has one cutoff for them and the slab. Atoms count as bonded within 1.22 times the sum of their covalent radii plus 0.1 Å, and hollows of different stacking aren't told apart. Wavenumbers are with the slab held still, so by the reduced mass the stretch of a bond to one of its atoms is too low, by up to about half where that atom is much the lighter.", "search": "The learned potential PET-MAD relaxed 32 starts, which were made by docking it at random sites. It then tried 16 changes to the lowest. Another learned potential relaxed 96 more starts. DFT relaxed 3 of the proposed structures.", "known_errors": ["Against 9 binding energies of H, O and small molecules on Ru, Rh and Ir, derived from measurements, the mean absolute error was 0.33 eV (29% of the mean size) in rev-vdW-DF2, 0.49 (43%) in r²SCAN+rVV10, 0.33 (29%) in optB88-vdW and 0.29 (25%) in RPBE. In rev-vdW-DF2, all of them were too strong. RPBE's error is mostly that of NH₃ and two alkanes, which it binds too weakly or not at all. In rev-vdW-DF2, 7 differences between them of over 0.2 eV (0.61 on average) were 25% off, and 100% had the right sign. So rev-vdW-DF2 missed our pass mark (0.2 eV and 25%, with differences under 50% off and 85% right in sign). Trends between faces are barely tested. No measured case had a halogen, a precursor or a large ligand, or was on Mo or a compound.", "A random 75 early fragments were searched again, about three times as hard and from another seed. In rev-vdW-DF2 that found a state over 0.1 eV lower (3% of a mean formation energy) in 6 of them, by at most 0.8 eV. The larger ones among them had had about 50 to 65 starts on PET-MAD, where later ones have 112."], "formation_energy_eV": {"reaction": "CH4(g) → CH2* + H2(g)", "rev-vdW-DF2": 0.37, "r²SCAN+rVV10": 0.43, "optB88-vdW": 0.31, "RPBE": 0.67, "range": "0.36 eV, 81% of their mean size (0.12 eV without RPBE)", "signs": "agree"}, "in_rev-vdW-DF2": {"bonded": "C to 2 Al", "bonds_to_the_slab_Å": {"C1–Al(s)": [1.99, 1.99]}, "own_bonds_Å": {"C1–H2": 1.1, "C1–H3": 1.1}, "bader_charge_e": -1.41, "bader_charges_e": {"C1": -1.43, "H2": 0.01, "H3": 0.01}, "work_function_eV": {"clean": 4.21, "with_it": 4.29}, "largest_move_of_a_slab_atom_Å": 0.18, "wavenumbers_cm-1": "144 472 479 548 732 738 1298 2931 2999", "poses_and_their_eV_above_it_on_the_structures_mesh": [["C to 2 Al", 0.0], ["C to 2 Al and 1 Zr", 0.31]], "structure_Å": "C1 0.00 0.00 1.44; H2 0.65 -0.64 2.07; H3 -0.64 0.63 2.08; Al(s) -1.06 -1.07 0.15; Al(s) 1.05 1.08 0.15"}, "run_times": ["a search for a fragment's poses with the learned potential PET-MAD (87 atoms): 141 s on 16 vCPUs (Intel Xeon).", "relaxations with a learned potential, and not DFT (87 atoms): 4 s on one shared H100.", "rev-vdW-DF2 relaxation of a slab, 4 runs (84 to 87 atoms): 34 to 203 s each on 16 vCPUs (AMD EPYC, Intel Xeon).", "rev-vdW-DF2 single point on a slab, with a search for lower electronic states, 3 runs (84 to 87 atoms): 63 to 272 s each on 16 vCPUs (AMD EPYC, Intel Xeon).", "r²SCAN+rVV10 single point on a slab, with a search for lower electronic states, 2 runs (84 to 87 atoms): 99 to 385 s each on 16 vCPUs (AMD EPYC, Intel Xeon).", "optB88-vdW single point on a slab, with a search for lower electronic states, 2 runs (84 to 87 atoms): 41 to 56 s each on 16 vCPUs (AMD EPYC, Intel Xeon).", "RPBE single point on a slab, with a search for lower electronic states, 2 runs (84 to 87 atoms): 31 to 49 s each on 16 vCPUs (AMD EPYC).", "rev-vdW-DF2 force constants of an adsorbate by finite differences in the DFT code (87 atoms): 368 s on 16 vCPUs (Intel Xeon)."]}